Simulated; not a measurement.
{"formula": "Sr2MnFeO6", "space_group": "Fm-3m", "property": "electric field gradients and quadrupole couplings", "method": {"name": "r²SCAN+U (U = 1.7 eV on Mn and 2.5 eV on Fe)", "program": "dft", "known_error": "In our tests on 74 crystals, none a known magnet or with a U, 83 quadrupole couplings lay typically 10% from the measured ones, but small ones can be far off, and in four salts with nearly degenerate d orbitals Fe's Mössbauer splittings were mostly 1.6 to 3 times too large."}, "notes": ["The gradients are for atoms at rest. Vzz is the tensor's principal value of largest size. A coupling is the size of eQVzz/h, for the isotope's tabulated quadrupole moment Q (Stone, IAEA, INDC(NDS)-0833, 2021).", "The gradients are those of the magnetic state, whose order, uneven filling of the orbitals or slight distortion can give a site a gradient or an asymmetry that the structure's symmetry forbids. Where it makes a site's atoms differ, the largest is given. An NQR line leaves out the hyperfine field of that order, which would split it.", "The remaining notes are on the crystal's structure and ground state.", "r²SCAN+U can choose the wrong magnetic order, or give one to a crystal that really has none."], "caution": "The crystal's structure or ground state is in some doubt; see the notes after the results.", "structure": {"cell": {"a": 7.695}, "sites": [["Sr", "8c", 0.25, 0.25, 0.25], ["Mn", "4a", 0, 0, 0], ["Fe", "4b", 0.5, 0.5, 0.5], ["O", "24e", 0.2482, 0, 0]], "relaxed_in": "r²SCAN+U (U = 1.7 eV on Mn and 2.5 eV on Fe)", "starting_structure": "a calculated one from the Alexandria database"}, "values": {"sites": {"Sr": {"Vzz_1e21_V_per_m2": 0.0}, "Mn": {"Vzz_1e21_V_per_m2": 0.0}, "Fe": {"Vzz_1e21_V_per_m2": 0.0}, "O": {"Vzz_1e21_V_per_m2": 11.4, "asymmetry": 0.0, "Vzz_axis": "along ⟨100⟩ (along its bonds to Fe and Mn)", "isotope": "17O", "quadrupole_coupling_size_MHz": 7.03, "highest_NQR_line_MHz": 2.11}}}, "ground_state": {"method": "r²SCAN+U", "program": "dft", "energy_above_hull_meV_per_atom": 26, "magnetic_order": "ferromagnetic"}, "notes_on_the_results": {"notes": ["Among the atoms of O, Vzz lies along 3 different directions.", "By Löwdin's projections, O's p orbital along the axis of Vzz holds 1.49 electrons, and the two across it 1.74 each on average. These counts move charge from anions to cations, so they compare only between sites with like neighbours, and to about 0.03 electron. In our tests such counts followed large changes of a gradient, but not always those of about 10%.", "The remaining notes are on the crystal's structure and ground state.", "The electrons with a U may settle in several states, and this is the lowest that a search found in this cell.", "The crystal comes out as a metal with its U, which suits insulators: a U favours moments, and an order of charges or orbitals that would open a gap can be missed."]}, "run_times": {"this_property": ["r²SCAN+U single point with electric field gradients, 2 runs (10 atoms, spin-polarised): 16 s (12×12×12 k-mesh) and 25 s (15×15×15 k-mesh) on 16 vCPUs (AMD EPYC).", "r²SCAN+U single point (10 atoms, 1,024 k-points, spin-polarised): 35 s on 4 vCPUs (AMD EPYC).", "Together these used 13 vCPU-minutes."]}}